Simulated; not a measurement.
{"guest": "As", "face": "CoAl(110)", "about": "As in place of Co, from the face inwards. That bears on whether it gathers at the face of a growing film of CoAl, or is buried in it. The face was cut from the crystal with a = 2.84 Å, with Al and Co outermost. It's the face that NiAl and RhAl have lowest in rev-vdW-DF2, and its surface energy is 5% above that of CoAl's own lowest, (210), at the middle of the film's range of chemical potentials. In r²SCAN+rVV10 a thinner clean slab has a lower magnetic state, which isn't used.", "method": "Plane-wave PAW DFT in VASP 6.6.1, with its usual datasets at 450 eV. rev-vdW-DF2 made the structures, from the proposals of the learned potential PET-MAD. RPBE, BEEF-vdW and r²SCAN+rVV10 are single points on those, with all lengths scaled to each one's own lattice. The face is an ideal one, in a small cell with no other defect, and energies are electronic unless they say otherwise. The slab is Al36Co36, 10.1 Å thick with its lowest 24 atoms held, in a cell of 0.68 nm² by 23.5 Å. Its k-mesh is 3×3 for structures and 4×4 shifted for energies, which are extrapolated from a Gaussian smearing of 0.2 eV, and have a dipole correction. The slab's runs have no spin, and each state was tested for a magnet from one start in rev-vdW-DF2. Against rev-vdW-DF2's, lengths are +1.3% in RPBE, +0.7% in BEEF-vdW, -0.7% in r²SCAN+rVV10. The guest is counted from AsH3 less 3/2 H2, in the gas, and the atom that it replaces from ferromagnetic solid Co, which needn't be in equilibrium with this compound.", "search": "One Co atom was replaced in each of 3 of its planes. At each site, PET-MAD relaxed 32 starts up to 1.5 Å off the site, and DFT the lowest one or two that stayed within 2.4 Å of it and left the other atoms on theirs. Any structure in which whole planes of the film had slid was set aside, even if lower, since these values are for the unfaulted film. The guest may be lower between the atoms, on top of the face, or where a neighbour has filled the site, none of which is sought here, and nor is any barrier.", "known_errors": ["Our check against measurements, mostly quoted ones, had only lone atoms in pure metals, with no halogen and only two on a lattice site. It added the interstitials' zero-point energies. For the deepest H's energy against the enthalpy of solution in the bulk, in 14 cases (H), rev-vdW-DF2 was off by a mean 0.11 eV (24% of their mean size), and by 21% in the changes between them, which met our mark. The first figure is 42% in RPBE, 52% in BEEF-vdW and 23% in r²SCAN+rVV10. For the face's state against the deepest, beside the enthalpy of segregation, in 15 cases (C, S, Si and H), rev-vdW-DF2 was off by a mean 0.29 eV (23% of their mean size), and by 56% in the changes between them, which missed our mark. The first figure is 25% in RPBE, 25% in BEEF-vdW and 30% in r²SCAN+rVV10. Those on a lattice site were off by 0.70 eV (50%) and 0.75 eV (79%), against measurements that we had marked beforehand as weak.", "In random samples, the differences between a case's states and tops moved by a mean 0.01 eV (1% of their mean size) and at most 0.10 eV, in 174 cases, with two more k-points each way in rev-vdW-DF2. Lone atoms' formation energies then moved by a mean 0.01 eV (1% of their mean size) and at most 0.14 eV, in 171 cases. The Bader charges' grid wasn't tested.", "Our DFT code, a second code with its own datasets, differed on the energies between states and tops by a mean 0.02 eV (1% of their mean size) and at most 0.14 eV, in 122 cases, and in r²SCAN+rVV10 by a mean 0.02 eV (1% of their mean size) and at most 0.15 eV, in 122 cases. It didn't repeat the formation energies.", "On lattice sites, a larger slab moved those differences in rev-vdW-DF2 by a mean 0.11 eV (13% of their mean size) and at most 0.53 eV, in 18 cases, and the formation energies by a mean 0.09 eV (5% of their mean size) and at most 0.59 eV, in 20 cases.", "Between the atoms, a larger slab moved those differences in rev-vdW-DF2 by a mean 0.08 eV (4% of their mean size) and at most 0.37 eV, in 9 cases, and the formation energies by a mean 0.05 eV (4% of their mean size) and at most 0.20 eV, in 9 cases.", "With three times the starts, on the same potential, 1 of 119 states and 1 of 15 tops were new or over 0.05 eV lower."], "sites": [{"site_under_the_outermost_atoms_Å": 0.2, "the_guest_lies": "beside or over the vacancy, rather than in it", "formation_energy_eV": {"rev-vdW-DF2": -0.99, "RPBE": -0.53, "BEEF-vdW": -0.78, "r²SCAN+rVV10": -0.99, "range": "0.46 eV, 56% of their mean size", "signs": "agree"}, "energy_over_that_at_4.1_Å_eV": {"rev-vdW-DF2": -3.21, "RPBE": -3.09, "BEEF-vdW": -3.14, "r²SCAN+rVV10": -3.65, "range": "0.56 eV, 17% of their mean size", "signs": "agree"}, "in_rev-vdW-DF2": {"move_off_the_site_Å": 2.28, "height_over_the_clean_face's_outermost_atoms_Å": 1.57, "nearest_neighbours_Å": {"Co": [2.25], "Al": [2.58, 2.59]}, "bader_charge_e": -0.77, "largest_move_of_a_film_atom_Å": 0.1, "it_and_its_neighbours_Å": "As 0.00 0.00 1.57; Co -0.48 1.39 -0.13; Al -1.92 -0.70 -0.01; Al 1.94 0.67 -0.01"}}, {"site_under_the_outermost_atoms_Å": 2.1, "the_guest_lies": "in the site", "formation_energy_eV": {"rev-vdW-DF2": 1.06, "RPBE": 1.56, "BEEF-vdW": 1.34, "r²SCAN+rVV10": 1.44, "range": "0.50 eV, 37% of their mean size", "signs": "agree"}, "energy_over_that_at_4.1_Å_eV": {"rev-vdW-DF2": -1.16, "RPBE": -1.0, "BEEF-vdW": -1.03, "r²SCAN+rVV10": -1.22, "range": "0.22 eV, 20% of their mean size", "signs": "agree"}, "in_rev-vdW-DF2": {"move_off_the_site_Å": 0.61, "height_over_the_clean_face's_outermost_atoms_Å": -1.57, "nearest_neighbours_Å": {"Co": [2.39, 2.39, 2.58], "Al": [2.54, 2.54, 2.61, 2.66, 2.67, 2.68, 2.82]}, "bader_charge_e": -1.06, "largest_move_of_a_film_atom_Å": 0.67, "it_and_its_neighbours_Å": "As 0.00 0.00 -1.57; Co -1.86 -0.48 -0.15; Co 1.75 0.80 -0.15; Al -1.58 -1.90 -2.13; Al 2.43 -0.47 -2.14; Co 0.84 -2.38 -2.08; Al 0.46 -1.30 0.65; Al 1.36 2.22 -2.11; Al -0.59 1.66 0.44; Al -2.47 0.88 -2.11; Al 0.40 -1.12 -4.13"}}, {"site_under_the_outermost_atoms_Å": 4.1, "the_guest_lies": "in the site", "formation_energy_eV": {"rev-vdW-DF2": 2.22, "RPBE": 2.56, "BEEF-vdW": 2.36, "r²SCAN+rVV10": 2.66, "range": "0.44 eV, 18% of their mean size", "signs": "agree"}, "in_rev-vdW-DF2": {"move_off_the_site_Å": 0.21, "height_over_the_clean_face's_outermost_atoms_Å": -3.93, "nearest_neighbours_Å": {"Al": [2.55, 2.56, 2.56, 2.56, 2.58, 2.58, 2.67, 2.67], "Co": [2.68, 2.68, 2.81, 2.82, 3.0, 3.0]}, "bader_charge_e": -1.41, "largest_move_of_a_film_atom_Å": 0.26, "it_and_its_neighbours_Å": "As 0.00 0.00 -3.93; Al 0.51 -1.43 -1.88; Al -0.50 1.44 -1.88; Al -1.47 -2.09 -4.11; Al 1.47 2.09 -4.10; Al 2.48 -0.69 -4.10; Al -2.47 0.70 -4.10; Al 0.48 -1.35 -6.18; Al -0.48 1.36 -6.18; Co -1.85 -0.65 -2.12; Co 1.86 0.66 -2.12; Co 0.94 -2.64 -4.08; Co -0.94 2.65 -4.08; Co -1.91 -0.67 -6.14; Co 1.92 0.68 -6.14"}}], "doubts": ["Some of these results are doubtful; see the notes after them."], "notes_on_the_results": {"doubts": ["The state at 2.1 Å isn't the lowest that was found. A structure with one of the film's atoms moved by over 1.5 Å lies 1.39 eV lower, in rev-vdW-DF2 on the structures' mesh, and such structures weren't sought for themselves."]}, "run_times": ["rev-vdW-DF2 single points on a crystal at several volumes in VASP, 2 runs (2 atoms): 338 to 432 s each on 16 vCPUs (AMD EPYC).", "RPBE single points on a crystal at several volumes in VASP, 2 runs (2 atoms): 24 to 76 s each on 16 vCPUs (AMD EPYC).", "BEEF-vdW single points on a crystal at several volumes in VASP, 2 runs (2 atoms): 388 to 399 s each on 16 vCPUs (AMD EPYC).", "r²SCAN+rVV10 single points on a crystal at several volumes in VASP, 2 runs (2 atoms): 83 to 214 s each on 16 vCPUs (AMD EPYC).", "a search with the learned potential PET-MAD, 4 runs (72 atoms): 57 to 119 s each on 16 vCPUs (AMD EPYC, Intel Xeon).", "rev-vdW-DF2 relaxation of a slab in VASP, with the learned potential PET-MAD choosing the steps, 6 runs (72 atoms): 510 to 1,016 s each on 16 vCPUs (AMD EPYC, Intel Xeon).", "rev-vdW-DF2 single point on a slab in VASP, with Bader's charges by critic2, 4 runs (72 atoms): 500 to 765 s each on 16 vCPUs (AMD EPYC, Intel Xeon).", "RPBE, BEEF-vdW and r²SCAN+rVV10 single points on a slab in VASP, 4 runs (72 atoms): 2,500 to 3,614 s each on 16 vCPUs (AMD EPYC, Intel Xeon).", "rev-vdW-DF2 test for spin in VASP, 4 runs (72 atoms): 1,649 to 8,483 s each on 16 vCPUs (AMD EPYC, Intel Xeon).", "rev-vdW-DF2 relaxation of a molecule, and its single points in four functionals, in VASP, 2 runs (2 to 4 atoms): 132 to 254 s each on 16 vCPUs (AMD EPYC)."]}